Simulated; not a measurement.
{"formula": "BiSbTe3", "space_group": "P2/m", "property": "a dopant's or impurity's charge states, levels and formation energy", "of": {"defect": "P on Te's site", "site": ["Te", "2n", 0.2771, 0.5, 0.3604]}, "series": ["Guests on Te's site in BiSbTe3 (P2/m)", "P on Te's site in different crystals"], "results": {"r²SCAN+rVV10": {"method": {"name": "r²SCAN+rVV10 supercell at one k-point, searched from several starting structures in PBEsol, corrected for its size, and set against HSE06's band edges, with the energies of the states that are stable or nearly so from a larger supercell of 100 atoms at four k-points", "program": "VASP 6.6.1 for the supercells and the alignment of the band edges, and our DFT code for the host's permittivities, gap in HSE06 and competing phases, with our own scripts for the search, the relaxations and the size correction", "known_error": "As it's run here, 23 levels of single acceptors were 0.20 eV from measured ones on average, or 48% of their mean depth, and mostly too deep. It gave no value for 1 more, which may be the harder ones. For impurities of all sorts it missed our pass mark in Ge, since it lacked over a fifth of the levels and it often mistook the change from one guest to another: 29 levels were 24% of the gap off on average, and mostly too high. The tests of the method as it's run here weren't blind: the calculation, and our rules for which values count, were refined after results on those cases had been seen, though nothing was fitted to them. With earlier builds and no larger supercell, a blind test missed our pass mark on 15 acceptors, whose depths were 0.20 eV from measured ones on average (75% of the mean depth), and mostly too large. Formation energies were checked only for 8 interstitial 3d metals in Si, and were 0.43 eV (16%) from measured ones on average, and mostly too low.", "formation_energies": "They are VASP's, all lowered by 0.01 eV, which is our DFT code's difference from it on single points at a charge of −1, each with its own elements. That is because VASP's PAW files here are lighter."}, "values": {"host_band_gap_in_HSE06_eV": 0.6, "stable_charges": [0, -1], "transition_levels": [{"charges": "0/-1", "rests_on": "a hydrogen-like model with r²SCAN's band mass", "above_valence_band_eV": 0.0, "below_conduction_band_eV": 0.6, "kind": "shallow acceptor"}], "formation_energy_with_fermi_level_at_valence_band_top_eV": {"+1": 1.51, "0": 0.98, "-1": 0.98}, "formation_energy_with_fermi_level_in_mid_gap_eV": 0.67, "growth_for_these_energies": {"favours_the_defect": "most", "chemical_potentials_from_elements_at_0_K_eV": {"P": 0.0, "Te": -0.22}, "in_equilibrium_with": ["elemental P", "elemental Sb", "solid Sb₂Te₃ from the Materials Project"]}}, "bader_charges": {"method": "Bader's partition of r²SCAN+rVV10's density in our DFT code, on VASP's structures and spins, in units of e. They are usually much smaller than formal charges.", "by_the_cell's_charge": {"−1": {"guest": -0.67, "atom_that_it_replaces": -0.41, "nearest_neighbours": [{"element": "Bi", "count": 2, "mean_charge": 0.75, "in_the_perfect_crystal": 0.77}, {"element": "Sb", "count": 1, "mean_charge": 0.61, "in_the_perfect_crystal": 0.6}]}}}, "second_code": {"method": "Our DFT code repeated the stable states in r²SCAN+rVV10 as single points on VASP's structures and spins, with its own PAW files and its own energies of the elements. It then searched each for a lower electronic state, with the spin free and the atoms held. The structures, the band edges, any change in a larger supercell and any hydrogen-like estimate are taken from the first calculation, so those aren't checked.", "formation_energy_from_the_elements_in_mid_gap": {"VASP_eV": 0.9, "dft_eV": 0.89, "difference_as_percent": -1.1}, "search_by_charge": {"−1": "It found no state more than 0.05 eV lower."}}}, "HSE06": {"method": {"name": "HSE06 supercell at one k-point, with the atoms relaxed from where r²SCAN+rVV10 left them after a search in PBEsol, and corrected for its size, with r²SCAN+rVV10's changes of energy in a larger supercell of 100 atoms at four k-points", "program": "Our DFT code, after the semilocal runs in VASP 6.6.1, with our own scripts for the search, the relaxations and the size correction", "known_error": "As it's run here, 22 levels of single acceptors were 0.12 eV from measured ones on average, or 29% of their mean depth. It gave no value for 2 more, which may be the harder ones. For impurities of all sorts it missed our pass mark in Ge, since it lacked over a fifth of the levels and it often mistook the change from one guest to another: 30 levels were 24% of the gap off on average, and mostly too high. The tests of the method as it's run here weren't blind: the calculation, and our rules for which values count, were refined after results on those cases had been seen, though nothing was fitted to them."}, "values": {"host_band_gap_eV": 0.63, "stable_charges": [0, -1], "transition_levels": [{"charges": "0/-1", "rests_on": "a hydrogen-like model with r²SCAN's band mass", "above_valence_band_eV": 0.0, "below_conduction_band_eV": 0.63, "kind": "shallow acceptor"}]}}, "DD-RSH-CAM": {"method": {"name": "DD-RSH-CAM supercell at one k-point, with the atoms relaxed from where r²SCAN+rVV10 left them after a search in PBEsol, and corrected for its size, with r²SCAN+rVV10's changes of energy in a larger supercell of 100 atoms at four k-points", "program": "Our DFT code, after the semilocal runs in VASP 6.6.1, with our own scripts for the search, the relaxations and the size correction", "known_error": "As it's run here, 20 levels of single acceptors were 0.53 eV from measured ones on average, or 122% of their mean depth, and mostly too deep. We count that as a miss. It gave no value for 4 more, which may be the harder ones. For impurities of all sorts it missed our pass mark in Ge, since it lacked over a fifth of the levels and it often mistook the change from one guest to another: 30 levels were 23% of the gap off on average, and mostly too high. The tests of the method as it's run here weren't blind: the calculation, and our rules for which values count, were refined after results on those cases had been seen, though nothing was fitted to them."}, "values": {"host_band_gap_eV": 0.47, "stable_charges": [0, -1], "transition_levels": [{"charges": "0/-1", "rests_on": "a hydrogen-like model with r²SCAN's band mass", "above_valence_band_eV": 0.0, "below_conduction_band_eV": 0.47, "kind": "shallow acceptor"}]}}}, "agreement": "The functionals r²SCAN+rVV10, HSE06 and DD-RSH-CAM agree that this defect can turn negative (an acceptor level), and that it is stable at a charge of 0 and −1. A level counts here however deep it is, and needn't dope the crystal. The one level that can be compared is (0/−1): r²SCAN+rVV10, HSE06 and DD-RSH-CAM make it shallow by the same hydrogen-like model, and differ by under 1% of the gap. These results aren't independent: the hybrids start from r²SCAN+rVV10's structures and spins, or from each other's, and try no other charge, and r²SCAN+rVV10 takes HSE06's band edges.", "formation_energy_from_the_elements_in_mid_gap": {"about": "The guest comes from its element at 0 K, and any atom that it replaces returns to its own, so no compound limits their chemical potentials. The Fermi level is in the middle of HSE06's gap, and each method has its own lowest charge there. The elements have r²SCAN's structures and magnetic orders in each method, but for weak moments and moves worth under 0.05 eV, and any change that r²SCAN found in a larger supercell is added in each. Unless it's noted otherwise, the r²SCAN and rev-vdW-DF2 values are VASP's, shifted by our DFT code's difference from it on single points in r²SCAN. The HSE06 value comes from the same code and supercells as its levels, with no dispersion forces. The rev-vdW-DF2 value comes from single points in VASP on r²SCAN's structures and spins, at each charge within 0.5 eV of the lowest in r²SCAN. HSE06's and rev-vdW-DF2's formation energies haven't been checked against measurements.", "r²SCAN+rVV10": {"program": "VASP, shifted towards our DFT code", "charge": -1, "energy_eV": 0.89}, "HSE06": {"program": "our DFT code", "charge": -1, "energy_eV": 0.89, "by_charge_with_fermi_level_at_valence_band_top_eV": {"−1": 1.21}}, "rev-vdW-DF2": {"program": "VASP, shifted towards our DFT code", "charge": -1, "energy_eV": 0.8}, "agreement": {"on_the_sign": "they agree", "spread_eV": 0.09, "spread_as_percent_of_the_mean_size": 10}}, "explaining_quantities": {"about": "These are for the first supercell, and the charges that came out stable, except those whose energy is only an estimate. Each functional relaxes from the last one's structure, and stops once it's predicted to gain under 8 meV more (16 in r²SCAN, after its first step), so distances may be a few hundredths of an Å off its own minimum, or still the last one's. One k-point can split bonds that should be equal, by as much as 6% for a soft centre in a narrow gap, and so a splitting of that size doesn't show a real distortion. A guest's move off its site may be false too. Orbitals are Kohn–Sham ones at the supercell's one k-point, which misses the band edges, and count from that functional's own valence-band top with no correction for the cell's charge, so they aren't transition levels. The nearest atoms needn't all be bonded.", "host_band_edges_on_r²SCAN+rVV10's_structure_with_the_mean_potentials_aligned": {"r²SCAN+rVV10": {"valence_band_top_eV": 0.0, "conduction_band_bottom_eV": 0.44}, "HSE06": {"valence_band_top_eV": -0.16, "conduction_band_bottom_eV": 0.44}}, "host_static_permittivity_in_r²SCAN_principal_values": [27.1, 157.0, 159.9], "r²SCAN+rVV10": {"moments_and_shares": "within VASP's atomic spheres", "nearest_atoms_of_the_replaced_atom_Å": {"Sb": [3.02], "Bi": [3.05, 3.06]}, "by_charge": {"-1": {"no_atom_moved_in_this_functional": true, "nearest_atoms_Å": {"Sb": [2.62], "Bi": [2.73, 2.73]}, "guest_off_its_site_Å": 0.21, "largest_move_of_a_host_atom_Å": 0.24, "the_cell's_moment_μB": 0, "highest_filled_orbital": {"eV": -0.2, "percent_on_the_guest": 3}, "lowest_empty_orbital": {"eV": 0.64, "percent_on_the_guest": 1}}}}, "HSE06": {"moments_and_shares": "Hirshfeld's and Voronoi's, in our DFT code", "nearest_atoms_of_the_replaced_atom_Å": {"Sb": [2.99], "Bi": [3.04, 3.06]}, "by_charge": {"-1": {"nearest_atoms_Å": {"Sb": [2.6], "Bi": [2.71, 2.71]}, "guest_off_its_site_Å": 0.19, "largest_move_of_a_host_atom_Å": 0.26, "the_cell's_moment_μB": 0, "highest_filled_orbital": {"eV": -0.2, "percent_on_the_guest": 3}, "lowest_empty_orbital": {"eV": 0.9, "percent_on_the_guest": 1}}}}, "DD-RSH-CAM": {"moments_and_shares": "Hirshfeld's and Voronoi's, in our DFT code", "nearest_atoms_of_the_replaced_atom_Å": {"Sb": [3.01], "Bi": [3.05, 3.06]}, "by_charge": {"-1": {"nearest_atoms_Å": {"Sb": [2.61], "Bi": [2.72, 2.73]}, "guest_off_its_site_Å": 0.19, "largest_move_of_a_host_atom_Å": 0.26, "the_cell's_moment_μB": 0, "highest_filled_orbital": {"eV": -0.22, "percent_on_the_guest": 3}, "lowest_empty_orbital": {"eV": 0.72, "percent_on_the_guest": 1}}}}}, "structure": {"host": {"relaxed_in": "r²SCAN+rVV10", "relaxed_by": "our DFT code", "cell": {"a": 7.526, "b": 4.339, "c": 10.692, "beta": 103.61}, "sites": [["Bi", "2m", 0.3967, 0, 0.1951], ["Sb", "2n", 0.1013, 0.5, 0.8084], ["Te", "1a", 0, 0, 0], ["Te", "1e", 0.5, 0.5, 0], ["Te", "2m", 0.2064, 0, 0.646], ["Te", "2n", 0.2771, 0.5, 0.3604]], "starting_structure": "an ordered model of a disordered alloy, made by putting other elements into a structure from the Materials Project or the Crystallography Open Database and relaxing it with the learned potential PET-OMat"}, "defect_in_r²SCAN+rVV10": {"supercell_vectors_Å": [[-7.526, 8.678, 0.004], [5.016, 4.339, 10.388], [2.51, 8.678, -10.393]], "the_16_nearest_atoms_from_the_guest_by_charge_Å": {"-1": [["Sb", -2.2, 0.01, -1.43], ["Bi", 1.21, -1.99, -1.42], ["Bi", 1.2, 2.0, -1.41], ["Te", -1.24, 2.15, 3.13], ["Te", -1.25, -2.15, 3.14], ["Te", 2.63, -0.02, 3.1], ["Te", -3.55, 2.16, 0.16], ["Te", -3.53, -2.2, 0.15], ["Te", 0.02, 4.3, 0.21], ["Te", 0.06, -4.33, 0.2], ["Te", -1.17, 2.18, -3.57], ["Te", -1.17, -2.19, -3.58], ["Te", 2.6, 0.0, -3.57], ["Te", 3.91, 2.11, 0.13], ["Te", 3.91, -2.16, 0.14], ["Sb", -2.39, -4.35, -1.55]]}}}, "notes": {"on all the methods": ["Charges from +1 to −1 were calculated, in a supercell of 50 atoms whose images lie 11.5 Å apart. There, at one mean-value k-point, away from Γ, VASP relaxed 65 defect structures with PBEsol, and then, with r²SCAN+rVV10, the best at each charge that the defect held. A relaxation stops, often at its first step in the second functional, once it is predicted to gain under 4 meV more in the first or 8 meV in the second (16 after its first step), and that gain is counted. One that runs out of steps may have up to 50 meV left. The size correction (after Kumagai and Oba) uses a static permittivity of 27 to 160 by axis. Across a direct gap of only 0.47 eV that permittivity may be too large, and so the correction too small. It may also be unconverged. Of the structures in PBEsol, 16 began from random distortions on the reported site, at charges of +1 and −1, and nine of these came to no usable end. Where PBEsol left other forms near the best there, the lowest few were relaxed in r²SCAN+rVV10 too. Last, one in PBEsol began from the best structure of a nearby charge. That stage found no clearly lower state that is counted. Each of three sites of Te had its own search through the charges. The numbers here are for the site Te4, on which the defect costs least in r²SCAN+rVV10, to within 0.05 eV, at a charge of −1. Of the four sites that Te has, only three were calculated.", "The levels on the other sites are only for information, and are from r²SCAN+rVV10's energies in the first supercell, counted from HSE06's valence-band top. On Te1 it costs 0.05 eV more in mid-gap, and has (0/−1) shallow, under 0.01 eV from the valence-band top by a hydrogen-like model. On Te2 it costs 0.08 eV more in mid-gap, and has (0/−1) shallow, under 0.01 eV from the valence-band top by a hydrogen-like model.", "Only the nearest neighbours are listed, so longer bonds may be left out.", "An element's sites are numbered in the order in which the structure lists them.", "Every value leaves out spin–orbit coupling, which in r²SCAN+rVV10 narrows the host's gap by 0.35 eV (78%).", "The host was relaxed with its symmetry kept. On a coarser k-mesh that both codes took, VASP's gap with the supercell's PAW files differs from our DFT code's in HSE06 by −0.069 eV (−11.4%), and in DD-RSH-CAM by −0.055 eV (−11.9%). The conduction-band bottom is set by our DFT code's gap, so depths below it from VASP's cells would change by as much against VASP's own.", "DD-RSH-CAM's share of exact exchange comes from the electronic permittivity in r²SCAN, and wasn't made self-consistent. Fitted to the screening in the random-phase approximation on r²SCAN's bands, its inverse range is 1.17 Å⁻¹.", "Spin–orbit coupling closes the host's gap in r²SCAN, or nearly does, and may invert its bands, so that gap's change may understate how far the edges move.", "The search can still miss a lower structure. In 91 settled defects of a random sample, twelve further random starting structures at each charge that they held lowered the least energy at some Fermi level by over 0.1 eV in 11, in r²SCAN's first supercell. The median of those falls was 0.4 eV (17% of the gap), and the largest 1.9 eV. Counting unstable charges too, 27 of 424 states fell by over 0.1 eV. This record's values include no such further random structures.", "To scale any error here, 0.1 eV is 17% of this crystal's gap in HSE06. The tests and other runs of ours that the methods' notes cite mostly used earlier builds of the programs."], "on r²SCAN+rVV10": ["Aligned by the mean electrostatic potential, HSE06's valence-band top lies 0.16 eV below r²SCAN+rVV10's, and its conduction-band bottom 0.01 eV above r²SCAN+rVV10's, whose gap is 0.44 eV with the supercell's settings. Unless it is said below, a deep level stays put while those edges move, so its depth changes by that edge's shift.", "With r²SCAN+rVV10, VASP also relaxed the states that are stable or nearly so in a larger supercell, of 100 atoms whose images lie 15.1 Å apart, and corrected them likewise. That changed their energies by +0.34 eV at +1 and +0.01 eV at −1. In that cell they and the perfect crystal were last relaxed with four k-points in place of one, which by itself changed their energies by up to 0.03 eV. The results include those changes, while the structures are the first cell's. Any other charge takes the change of the nearest one that was repeated. Counting from the valence-band top, the first cell alone gave (0/−1) shallow, under 0.01 eV from the valence-band top by a hydrogen-like model.", "The level (0/−1) is shallow: no deeper state of its hole was found by a search that began in PBEsol, and a hydrogen-like model with a calculated band mass of 0.17 free-electron masses binds it by under 0.01 eV. No positive state was found to be stable in the gap (though the crossing (+1/−1) lies only 0.27 eV inside the valence band).", "At a charge of −1, it has 1 Sb at 2.62 Å and 2 Bi at 2.73 Å, where Te had 1 Sb at 2.99 Å and 2 Bi at 3.06 Å.", "At a charge of +1 it or the atoms near it can rearrange, but the best such structure that was found misses being stable by 0.54 eV where it comes nearest: it has 1 Te at 2.55 Å, 1 Sb at 2.68 Å and 1 Bi at 2.82 Å, where Te had 1 Sb at 2.99 Å and 2 Bi at 3.06 Å (of which 1 Bi is now 3.60 Å away), and lies 0.5 Å off the site, and one Te atom has moved 0.9 Å towards the defect's site.", "These energies put the crystal 2 meV per atom above its competing phases of other formulas, which is within the functional's error, so it is taken as level with them, which narrows the chemical potentials' range or fixes them.", "The chemical potentials rest on energies at 0 K in r²SCAN+rVV10, by our DFT code, of the elements, the host and any competing phases, each relaxed within its symmetry and searched for lower magnetic states in small cells. Those phases were picked from lists of known and predicted crystals by earlier calculations and learned potentials' estimates, so one may have been missed. Unmeasured cells that seem to be only the host with a little of the guest weren't counted."], "on HSE06": ["Our DFT code then relaxed the perfect cell and three of the defect's structures in HSE06, on the same lattice but without dispersion forces. The perfect cell's atoms moved by up to 0.05 Å, which gained 0.05 eV, and the defect's structures were given the same moves beforehand. The valence-band top and the gap of 0.63 eV are HSE06's by our DFT code for the crystal's own cell, whose atoms were relaxed likewise, but on a k-mesh and with its symmetry kept. That widened the gap by 0.03 eV.", "At each structure's end our DFT code searched for a lower electronic state, with the net spin free. The atoms were held in that search, so it can miss a state that is lower only once they have moved. For the states that count it found none more than 0.03 eV lower.", "With r²SCAN+rVV10, VASP also relaxed the states that are stable or nearly so in a larger supercell, of 100 atoms whose images lie 15.1 Å apart, and corrected them likewise. That changed their energies by +0.34 eV at +1 and +0.01 eV at −1. In that cell they and the perfect crystal were last relaxed with four k-points in place of one, which by itself changed their energies by up to 0.03 eV. HSE06 wasn't run in that cell, and its energies at those charges are given the same changes. Any other charge takes the change of the nearest one that was repeated.", "As the Fermi level rises through the gap, the defect's charge goes from 0 to −1. (0/−1) is shallow: no deeper state of its hole was found, and a hydrogen-like model with a calculated band mass of 0.17 free-electron masses binds it by under 0.01 eV. No positive state was found to be stable in the gap (though the crossing (+1/−1) lies only 0.18 eV inside the valence band).", "Counting from the valence-band top, the study from r²SCAN+rVV10's energies, in HSE06's gap of 0.60 eV on r²SCAN's structure, has (0/−1) shallow, under 0.01 eV from the valence-band top by a hydrogen-like model.", "At a charge of −1, it has 1 Sb at 2.60 Å and 2 Bi at 2.71 Å, where Te had 1 Sb at 2.96 Å and 2 Bi at 3.06 Å.", "At a charge of +1 it can rearrange, but the best such structure that was found misses being stable by 0.36 eV where it comes nearest: it has 1 Te at 2.49 Å, 1 Sb at 2.65 Å and 1 Bi at 2.80 Å, where Te had 1 Sb at 2.96 Å and 2 Bi at 3.06 Å (of which 1 Bi is now 3.69 Å away), and lies 0.5 Å off the site, and one Te atom has moved 0.9 Å towards the defect's site.", "In HSE06 some of the charge is in a band at a charge of 0, so that state is left out.", "The defect's own relaxation in HSE06 gained 0.07 eV at +1 and 0.01 eV at −1.", "These further numbers aren't settled. A state at a charge of 0 isn't counted, since some of the charge is in a band. If it is counted, then by HSE06's own states, at +1, 0 and −1, (0/−1) lies 0.27 eV inside the valence band. The energy of so spread a hole depends on the cell. At its one k-point, the perfect crystal's highest filled level lies 0.21 eV below the valence-band top, and the hole gains up to 0.08 eV by exchange with itself.", "A shallow level's depth isn't the hybrid's own, since the model takes the mass and permittivity that the study in r²SCAN used."], "on DD-RSH-CAM": ["Our DFT code then relaxed the perfect cell and three of the defect's structures in DD-RSH-CAM, on the same lattice but without dispersion forces. The perfect cell's atoms moved by up to 0.02 Å, which gained 0.00 eV, and the defect's structures were given the same moves beforehand. The valence-band top and the gap of 0.47 eV are DD-RSH-CAM's by our DFT code for the crystal's own cell, whose atoms were relaxed likewise, but on a k-mesh and with its symmetry kept. That widened the gap by 0.01 eV. DD-RSH-CAM's share of exact exchange falls from 100% at short range to 3% at long range, which is the inverse of the crystal's electronic permittivity, and is half way between at 0.4 Å.", "At each structure's end our DFT code searched for a lower electronic state, with the net spin free. The atoms were held in that search, so it can miss a state that is lower only once they have moved. For the states that count it found none more than 0.03 eV lower.", "With r²SCAN+rVV10, VASP also relaxed the states that are stable or nearly so in a larger supercell, of 100 atoms whose images lie 15.1 Å apart, and corrected them likewise. That changed their energies by +0.34 eV at +1 and +0.01 eV at −1. In that cell they and the perfect crystal were last relaxed with four k-points in place of one, which by itself changed their energies by up to 0.03 eV. DD-RSH-CAM wasn't run in that cell, and its energies at those charges are given the same changes. Any other charge takes the change of the nearest one that was repeated.", "As the Fermi level rises through the gap, the defect's charge goes from 0 to −1. (0/−1) is shallow: no deeper state of its hole was found, and a hydrogen-like model with a calculated band mass of 0.17 free-electron masses binds it by under 0.01 eV. No positive state was found to be stable in the gap (though the crossing (+1/−1) lies only 0.31 eV inside the valence band).", "Counting from the valence-band top, the study from r²SCAN+rVV10's energies, in HSE06's gap of 0.6 eV, has (0/−1) shallow, under 0.01 eV from the valence-band top by a hydrogen-like model.", "At a charge of −1, it has 1 Sb at 2.61 Å and 2 Bi at 2.72 Å, where Te had 1 Sb at 2.98 Å and 2 Bi at 3.06 Å.", "At a charge of +1 it can rearrange, but the best such structure that was found misses being stable by 0.63 eV where it comes nearest: it has 1 Te at 2.54 Å, 1 Sb at 2.66 Å and 1 Bi at 2.81 Å, where Te had 1 Sb at 2.98 Å and 2 Bi at 3.06 Å (of which 1 Bi is now 3.63 Å away), and lies 0.5 Å off the site, and one Te atom has moved 0.9 Å towards the defect's site.", "In DD-RSH-CAM some of the charge is in a band at a charge of 0, so that state is left out.", "The defect's own relaxation in DD-RSH-CAM gained 0.02 eV at +1 and 0.00 eV at −1.", "These further numbers aren't settled. A state at a charge of 0 isn't counted, since some of the charge is in a band. If it is counted, then by DD-RSH-CAM's own states, at +1, 0 and −1, (0/−1) lies 0.30 eV inside the valence band. The energy of so spread a hole depends on the cell. At its one k-point, the perfect crystal's highest filled level lies 0.23 eV below the valence-band top, and the hole gains up to 0.06 eV by exchange with itself.", "A shallow level's depth isn't the hybrid's own, since the model takes the mass and permittivity that the study in r²SCAN used."]}, "run_times": ["HSE06 single point, with a search for lower states, in our DFT code (50 atoms): 13 s on one H100.", "HSE06 relaxation, with a search for lower states, in our DFT code, 4 runs (50 atoms): 161 to 475 s each on 8 vCPUs (AMD EPYC).", "HSE06 band edges of the host in our DFT code (10 atoms): 12 s on 16 vCPUs (AMD EPYC).", "HSE06 relaxation of the host's own cell in our DFT code (10 atoms): 47 s on 8 vCPUs (AMD EPYC).", "HSE06 band edges of the host in our DFT code (10 atoms): 24 s on 8 vCPUs (AMD EPYC).", "DD-RSH-CAM single point, with a search for lower states, in our DFT code (50 atoms): 219 s on 8 vCPUs (AMD EPYC).", "DD-RSH-CAM relaxation, with a search for lower states, in our DFT code, 4 runs (50 atoms): 155 to 1,446 s each on 8 vCPUs (AMD EPYC, Intel Xeon).", "DD-RSH-CAM band edges of the host in our DFT code (10 atoms): 14 s on 16 vCPUs (AMD EPYC).", "DD-RSH-CAM relaxation of the host's own cell in our DFT code (10 atoms): 58 s on 8 vCPUs (AMD EPYC).", "DD-RSH-CAM band edges of the host in our DFT code (10 atoms): 74 s on 8 vCPUs (Intel Xeon).", "HSE06 single point of a reference in our DFT code, 2 runs (3 to 4 atoms): 9 to 22 s each on 8 vCPUs (AMD EPYC).", "r²SCAN+rVV10 single point, with a search for lower states, in our DFT code, 2 runs (50 atoms): 48 to 138 s each on 8 vCPUs (AMD EPYC, Intel Xeon).", "r²SCAN+rVV10 single point of a reference in our DFT code, 2 runs (3 to 4 atoms): 5 to 6 s each on 8 vCPUs (AMD EPYC, Intel Xeon)."]}